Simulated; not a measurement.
{"formula": "MnWO4", "space_group": "P2_1/c", "property": "band gap and magnetic moments under pressure", "method": {"name": "r²SCAN+U (U = 1.7 eV on Mn and 3 eV on W), from cells of slightly less and more volume with the shape and atoms relaxed, at 0 K", "program": "dft", "known_error": "In our tests of r²SCAN on nine mostly stiff crystals without moments, the gap's dE/d ln V was on average 1.0 eV from the measured one and its dE/dP 7 meV per GPa, though a soft crystal's error per GPa can be many times that, and those tests say nothing of a magnet's slopes."}, "notes": ["The slopes leave out spin–orbit coupling, which can change them.", "The remaining notes are on the crystal's structure and ground state.", "In our tests on oxides of divalent Mn or Ni, the gap in r²SCAN with a U was mostly too narrow, by up to 1.8 eV.", "r²SCAN+U can choose the wrong magnetic order, or give one to a crystal that really has none."], "caution": "The crystal's structure or ground state is in some doubt; see the notes after the results.", "structure": {"cell": {"a": 5.669, "b": 4.76, "c": 5.571, "beta": 111.44}, "sites": [["Mn", "2a", 0, 0, 0], ["W", "2d", 0.5, 0, 0.5], ["O", "4e", 0.1851, 0.1755, 0.3834], ["O", "4e", 0.3751, 0.7234, 0.6866]], "relaxed_in": "r²SCAN+U (U = 1.7 eV on Mn and 3 eV on W)", "starting_structure": "a calculated one from the Alexandria database"}, "values": {"gap_slope_with_pressure_meV_per_GPa": -47.8, "gap_slope_with_log_volume_eV": 7.47, "least_direct_gap_slope_with_log_volume_eV": 7.37, "log_moment_slope_with_log_volume": 0.19, "hydrostatic_bulk_modulus_GPa": 156}, "measured": ["Measured on MnWO4 (P2/c): bulk modulus 131 GPa (single crystal, high-pressure single-crystal diffraction of Macavei and Schulz)."], "ground_state": {"method": "r²SCAN+U", "program": "dft", "energy_above_hull_meV_per_atom": 95, "band_gap_eV": 0.42, "band_gap_with_spin_orbit_eV": 0.41, "magnetic_order": "antiferromagnetic", "kind_of_order_is_decided_in_this_method": false}, "notes_on_the_results": {"notes": ["With 2% less and more volume (steps of 0.02 in ln V), and the shape and atoms relaxed, in the same magnetic order, the pressure changes by +3.27 and −2.98 GPa, which is a bulk modulus of 156 GPa. Each 1% of volume changes a by 0.47%, b by 0.38% and c by 0.19%, and the angles too.", "The r²SCAN+U gap changes by −152 meV when squeezed and by +147 meV when stretched, so dE/d ln V is 7.47 eV and dE/dP is −47.8 meV per GPa.", "The least direct gap changes by −150 meV when squeezed and by +145 meV when stretched, so its dE/d ln V is 7.37 eV and its dE/dP is −47.2 meV per GPa.", "The integral of the spin density's size, which is 0.81 μB per atom, changes by −0.41% when squeezed and by +0.36% when stretched, so d ln m/d ln V is 0.19.", "The remaining notes are on the crystal's structure and ground state.", "The crystal lies 95 meV per atom above another structure of this formula, a measured one (COD 9013908) in space group P2/c.", "The magnetic order is undecided, since the lowest states are too close to rank with confidence.", "The gap depends on the order: in r²SCAN+U and on the same k-points, another state, with a net moment of 5.0 μB per formula unit, has no gap."]}, "run_times": {"this_property": ["r²SCAN+U relaxation in a fixed cell, 9 runs (24 atoms, 144 k-points, spin-polarised): from 40 s (1 step) to 1.8 min (4 steps) on 16 vCPUs (Intel Xeon), summing to 13 min.", "r²SCAN+U single point with band energies, 3 runs (24 atoms, 144 k-points, spin-polarised): from 19 s (bands at 27 k-points) to 40 s (bands at 28 k-points) on 16 vCPUs (Intel Xeon), summing to 90 s.", "Together these used 3.8 vCPU-hours."]}}